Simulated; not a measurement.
{"formula": "LiBi(BO3)2", "space_group": "R-3", "property": "refractive index and optical absorption", "method": {"name": "r²SCAN by independent particles, moved to HSE06's gap, without excitons, local fields, phonons or spin–orbit coupling", "program": "dft", "known_error": "In our tests on 54 crystals with direct gaps over 1.2 eV, it missed the refractive index measured below the gap by 3% on average, while Abbe numbers were about a quarter too high, and absorption near the edge was often only half the measured."}, "notes": ["Local fields, which are strong in a molecule or a molecular ion, would lower the index most along its bonds, and can halve the birefringence. If p, d or f levels of Bi form a band edge, spin–orbit coupling mixes them, which can brighten a weak or forbidden transition, though not one that parity forbids, and can shrink the spread between polarisations.", "The onsets share the error of HSE06's gap. In our tests on 150 semiconductors to which it gave 1 to 4 eV, HSE06 missed the measured gap by 0.3 eV on average, and was up to about 1 eV too narrow in ionic ones.", "The remaining notes are on the crystal's structure and ground state.", "The gap in r²SCAN is typically 20 to 30% too narrow, by our tests."], "caution": "The crystal's structure or ground state is in some doubt; see the notes after the results.", "values": {"refractive_index_at_long_wavelengths": 1.99, "electronic_permittivity": 3.96, "refractive_index_at_589_nm": 2.07, "refractive_index_at_589_nm_by_polarisation": {"across c": 2.15, "along c": 1.9}, "birefringence_at_long_wavelengths": 0.205, "birefringence_at_589_nm": 0.253, "abbe_number": 15, "onset_of_direct_absorption_at_1_per_μm_eV": 3.52, "onset_above_band_gap_eV": 0.34, "onset_of_direct_absorption_at_10_per_μm_eV": 3.77, "direct_absorption_at_589_nm_per_μm": 0, "efficiency_of_an_ideal_solar_cell_0.5_μm_thick_by_direct_absorption_percent": 1.0}, "structure": {"cell": {"a": 4.799, "c": 15.328}, "sites": [["Li", "3a", 0, 0, 0], ["Bi", "3b", 0, 0, 0.5], ["B", "6c", 0, 0, 0.2461], ["O", "18f", -0.001, 0.2861, 0.7529]], "relaxed_in": "r²SCAN", "starting_structure": "a calculated one from the Alexandria database"}, "ground_state": {"method": "r²SCAN", "program": "dft", "energy_above_hull_meV_per_atom": 60, "magnetic_order": "none"}, "notes_on_the_results": {"notes": ["Every transition is moved up by 1.09 eV, which makes the least direct gap 3.52 eV, as in HSE06. The band gap in HSE06 is 3.18 eV, and without phonons nothing is absorbed between the two.", "The transition across r²SCAN's least direct gap, at Γ, is weak: its Kane energy 2|p|²/m is 0.99 eV, as a mean over polarisations (1.5 across c and 0.00 along c). That is summed over the 2 transitions within about 0.03 eV of the lowest. The first transition at that point whose mean Kane energy is 1 eV or more lies 1.60 eV higher.", "Some polarisation reaches 1 per μm at 3.52 eV, and at 3.83 eV all of them do, a spread of 0.31 eV. By axis, it is first reached at 3.52 eV across c and 3.83 eV along c.", "Up to 11 eV, the mean ε₂, smoothed by 0.1 eV, has 7 peaks, of which the lowest in energy and the most prominent are 4.2 at 4.1 eV, 3.3 at 5.5 eV, 2.4 at 9.1 eV and 5.4 at 10.7 eV.", "Sunlight (AM1.5G) offers 1.1 mA/cm² above the band gap of 3.18 eV, of which a film 500 nm thick on a mirror, with no reflection at its front, absorbs 0.4 by direct transitions. With only the radiative loss of a perfect absorber with that gap, a film's efficiency would be 1.0%. With so indirect a gap a real film also absorbs with a phonon's help, as silicon does, and could be far more efficient.", "The remaining notes are on the crystal's structure and ground state.", "Learned potentials relaxed some other structures of this formula and put them higher, and DFT didn't calculate them, so one may still be lower."]}, "run_times": {"this_property": ["HSE06 single point with band energies (10 atoms, 100 k-points, bands at 5 k-points): 16 s on 16 vCPUs (Intel Xeon).", "r²SCAN single point with independent-particle optics (10 atoms, 196 k-points, 56 bands, k·p interpolation between the k-points): 34 s on 4 vCPUs (Intel Xeon).", "r²SCAN single point with independent-particle optics (10 atoms, 196 k-points, 1 k-point for the optics, 14 empty bands): 9 s on 4 vCPUs (Intel Xeon).", "Together these used 7.1 vCPU-minutes."]}}